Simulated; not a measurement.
{"formula": "La2Cu15Zn2", "space_group": "R-3m", "property": "plasma frequency and Fermi velocity", "method": {"name": "r²SCAN", "program": "The DFT code and BoltzTraP2 26.3.1", "known_error": "In our tests on 28 metals, its plasma frequencies missed the measured ones by 13% in the median and were mostly too high, most of all in the magnets Fe and FeSn, at 1.7 and 2.6 times the measured."}, "notes": ["BoltzTraP2 interpolated the bands from 4879 irreducible k-points. The sums over the Fermi surface are at 300 K, without spin–orbit coupling. The plasma frequency is Drude's, unscreened. All electrons are taken to have one mean free path λ, which isn't calculated. Correlations that make electrons heavier are left out."], "values": {"plasma_frequency_eV": 3.65, "rms_fermi_velocity_1e5_m_per_s": 3.74, "resistivity_times_mean_free_path_1e-16_ohm_m2": 15.1, "lowest_plasma_frequency_eV": 3.43, "highest_plasma_frequency_eV": 4.04, "resistivity_times_mean_free_path_along_best_axis_1e-16_ohm_m2": 13.2, "resistivity_times_mean_free_path_along_worst_axis_1e-16_ohm_m2": 16.2}, "structure": {"cell": {"a": 8.611, "c": 12.644}, "sites": [["La", "6c", 0, 0, 0.3499], ["Cu", "9d", 0.5, 0, 0.5], ["Cu", "18f", 0.2916, 0, 0], ["Cu", "18h", 0.1638, 0.8362, 0.1776], ["Zn", "6c", 0, 0, 0.0993]], "relaxed_in": "r²SCAN", "starting_structure": "a calculated one from the Alexandria database"}, "ground_state": {"method": "r²SCAN", "program": "dft", "energy_above_hull_meV_per_atom": 32, "magnetic_order": "none"}, "notes_on_the_results": {"notes": ["The plasma frequency is 3.43 eV in the ab plane and 4.04 along c, with a root mean square of 3.65. On their own k-mesh, these sums have 0.52 states per eV and atom at the Fermi level.", "The resistivity times λ is 16.2 × 10⁻¹⁶ Ω m² in the ab plane and 13.2 along c, with a harmonic mean of 15.1."]}, "run_times": {"this_property": ["r²SCAN single point with band energies, 24 runs (19 atoms, 175 k-points): from 14 s (bands at 44 k-points) to 1.7 min (bands at 332 k-points) on 16 vCPUs, summing to 28 min.", "BoltzTraP2, band interpolation and Boltzmann transport, 5 runs (19 atoms, 8 bands): from 2 s (44 irreducible k-points) to 18 s (1,794 irreducible k-points) on 4 vCPUs (AMD EPYC), summing to 34 s.", "BoltzTraP2, band interpolation and Boltzmann transport (19 atoms, 8 bands, 4,879 irreducible k-points): 2.0 min on 32 vCPUs (AMD EPYC).", "Together these used 8.6 vCPU-hours."]}}